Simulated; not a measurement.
{"formula": "CaY2Po4", "space_group": "P2/m", "property": "orbital make-up of the electronic states", "method": {"name": "r²SCAN+rVV10, with Löwdin's projections of the states", "program": "our DFT code", "known_error": "In our tests on 61 crystals, our DFT code and VASP agreed within 0.05 eV on a centre and 1 point on a share nine times in ten, but another choice of orbitals often changes a share by 10 to 60% of itself, and typically moves a centre by 0.1 eV, or by 0.3 for an early metal's d and 0.7 for a metal's p."}, "notes": ["Our DFT code projects the states on free atoms' orbitals, made orthogonal by Löwdin's method, and our own script averages over energy, so counts and shares are approximate.", "A shell's centre is the mean energy of the middle 80% of its filled states, over all its element's atoms, and its marks are the means around their 10% and 90% points. Its count includes its share of the bonds, so a formally empty shell has one too.", "Energies are from the valence-band top, and states are counted down to −17 eV. A shell may have gaps between its marks, so its centre is a mean and needn't be a level. Weight in a distant band can pull a mark far out, and the centre too.", "The shares of the highest filled and the lowest empty state are means over any states that are degenerate with them. Those within 0.3 eV can differ, since a flatter band nearby can outweigh that state.", "The rest of the states lies in shells that aren't named, such as most elements' outer s, or in no orbital, as between the atoms. Most metals' empty p shells aren't projected on, so their neighbours' counts and shares take in part of that weight.", "The empty d shell of Ca is projected on for the shares, and not for the counts.", "The d shells of Ca and Y are wide enough to take in part of the neighbours' states, so their weight in the filled states can be too high.", "These states are calculated without spin–orbit coupling, which would split Po 6p, and could mix or swap the make-up of the band edges.", "The remaining notes are on the crystal's structure and ground state.", "Nearly all the compounds of Po from which the hull is built are copies of like elements' compounds, so a missing competing phase is likelier than usual.", "Without spin–orbit coupling, the gap in r²SCAN+rVV10 of a compound of Pb, Bi or Po can be far wider than the real one, as it is in PbTe and Bi₂Te₃.", "With spin–orbit coupling a gap in r²SCAN+rVV10 is usually too narrow, so it needn't be nearer the real one than the gap without."], "values": {"filled_shells": {"Y 4d": {"electrons_per_atom": 1.8, "centre_eV": -2.42, "lower_mark_eV": -8.7, "upper_mark_eV": -1.2}, "Po 6p": {"electrons_per_atom": 4.8, "centre_eV": -2.17, "lower_mark_eV": -3.5, "upper_mark_eV": -0.9}}, "shares_within_0.3_eV_of_the_valence_band_top_percent": {"Po 6p": 93, "Y 4d": 4, "Ca 3d": 2, "the rest": 2}, "shares_within_0.3_eV_of_the_conduction_band_bottom_percent": {"Y 4d": 71, "Ca 3d": 19, "Po 6p": 5, "the rest": 5}, "shares_of_the_highest_filled_state_percent": {"Po 6p": 99, "the rest": 1}, "shares_of_the_lowest_empty_state_percent": {"Y 4d": 71, "Ca 3d": 22, "Po 6p": 3, "the rest": 5}}, "structure": {"cell": {"a": 7.663, "b": 4.473, "c": 7.813, "beta": 108.04}, "sites": [["Ca", "1a", 0, 0, 0], ["Y", "1f", 0, 0.5, 0.5], ["Y", "1g", 0.5, 0, 0.5], ["Po", "2m", 0.2513, 0, 0.7457], ["Po", "2n", 0.2622, 0.5, 0.2487]], "relaxed_in": "r²SCAN+rVV10", "starting_structure": "a guess, made by putting other elements into another crystal's structure, with its cell estimated from like compounds, by learned potentials and a fit to DFT's volumes"}, "ground_state": {"method": "r²SCAN+rVV10", "program": "our DFT code", "energy_above_hull_meV_per_atom": 14, "magnetic_order": "none"}, "run_times": {"this_property": ["Our DFT code, r²SCAN+rVV10 single point with density of states, 2 runs (7 atoms, 112 k-points, 832-point k-mesh for the density of states): 18 to 38 s each on 16 vCPUs.", "Of these, the runs added for the analysis of the shells (methods run: r²SCAN+rVV10) used 10 vCPU-minutes.", "Of these, the runs added for the analysis of the band edges (methods run: r²SCAN+rVV10) used 4.8 vCPU-minutes.", "A calculation may also rest on runs that weren't added for it."]}}